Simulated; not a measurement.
{"formula": "Pd6Sn2Se", "space_group": "P-62m", "property": "plasma frequency and Fermi velocity", "method": {"name": "r²SCAN", "program": "The DFT code and BoltzTraP2 26.3.1", "known_error": "In our tests on 28 metals, its plasma frequencies missed the measured ones by 13% in the median and were mostly too high, most of all in the magnets Fe and FeSn, at 1.7 and 2.6 times the measured."}, "notes": ["BoltzTraP2 interpolated the bands from 132 irreducible k-points. The sums over the Fermi surface are at 300 K, without spin–orbit coupling. The plasma frequency is Drude's, unscreened. All electrons are taken to have one mean free path λ, which isn't calculated. Correlations that make electrons heavier are left out."], "values": {"plasma_frequency_eV": 4.15, "rms_fermi_velocity_1e5_m_per_s": 6.46, "resistivity_times_mean_free_path_1e-16_ohm_m2": 19.2, "lowest_plasma_frequency_eV": 4.09, "highest_plasma_frequency_eV": 4.26, "resistivity_times_mean_free_path_along_best_axis_1e-16_ohm_m2": 17.4, "resistivity_times_mean_free_path_along_worst_axis_1e-16_ohm_m2": 20.3}, "structure": {"cell": {"a": 7.318, "c": 3.241}, "sites": [["Pd", "3f", 0.2822, 0, 0], ["Pd", "3g", 0.6206, 0, 0.5], ["Sn", "2c", "1/3", "2/3", 0], ["Se", "1b", 0, 0, 0.5]], "relaxed_in": "r²SCAN", "starting_structure": "a calculated one from the Alexandria database"}, "ground_state": {"method": "r²SCAN", "program": "dft", "energy_above_hull_meV_per_atom": 71, "magnetic_order": "none"}, "notes_on_the_results": {"notes": ["The plasma frequency is 4.09 eV in the ab plane and 4.26 along c, with a root mean square of 4.15. On their own k-mesh, these sums have 0.26 states per eV and atom at the Fermi level.", "The resistivity times λ is 20.3 × 10⁻¹⁶ Ω m² in the ab plane and 17.4 along c, with a harmonic mean of 19.2."]}, "run_times": {"this_property": ["r²SCAN single point with band energies, 2 runs (9 atoms, 324 k-points): 49 s (bands at 64 k-points) and 70 s (bands at 132 k-points) on 4 vCPUs (Intel Xeon).", "r²SCAN single point with band energies (9 atoms, 324 k-points, bands at 320 k-points): 34 s on 16 vCPUs (Intel Xeon).", "BoltzTraP2, band interpolation and Boltzmann transport, 2 runs (9 atoms, 5 bands): 4 s (64 irreducible k-points) and 5 s (132 irreducible k-points) on 4 vCPUs (AMD EPYC).", "Together these used 18 vCPU-minutes."]}}